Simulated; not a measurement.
{"formula": "NaHf2VF11", "space_group": "C2/m", "property": "dielectric response", "method": {"name": "r²SCAN+U (U = 1 eV on V) finite displacements for the vibrations and the Born charges, by forces and Berry phases, and HSE06 perturbation theory for the electronic permittivity, at 0 K, in its magnetic order", "program": "dft", "known_error": "In our tests of this method on magnetic insulators in which HSE06 gave a value, most of them with a U, the electronic permittivity was typically 5% from the measured one (12 crystals, whose mean errors reached 10%), and the static one typically 7% (15, many measured at room temperature, whose mean errors reached 21%)."}, "notes": ["Perturbation theory here doesn't take r²SCAN with spin, so the electronic permittivity is HSE06's, on the same structure.", "The indices and the reflectance, at normal incidence, hold well below the gap and above the vibrations, and the polarisability is by Clausius and Mossotti's relation. A single permittivity is a mean over directions, and the single index and the reflectance follow from the mean electronic permittivity. The principal indices are listed lowest first, and the birefringence is their spread.", "Tensors have x along a and y in the plane of a and b, and a Born tensor is that of the atom at its site's listed position, with a row for each direction of the field. An element's sites are numbered in the structure's order.", "The listed frequencies are harmonic, at Γ and transverse, with each degenerate set given once, and a negative one is imaginary. Stability away from Γ wasn't calculated.", "The values leave out spin–orbit coupling.", "The remaining notes are on the crystal's structure and ground state.", "In our tests on five chlorides and bromides, the gap in r²SCAN with a U was up to 1.5 eV too narrow. We have tested no fluoride, whose gap may be several eV too narrow.", "r²SCAN+U can choose the wrong magnetic order, or give one to a crystal that really has none."], "caution": "Some of these results are doubtful; see the notes after them.", "values": {"static_permittivity": null, "electronic_permittivity": 2.13, "ionic_permittivity": null, "refractive_index": 1.46, "principal_refractive_indices": [1.46, 1.46, 1.462], "birefringence": 0.002, "reflectance_below_the_gap": 0.035, "electronic_polarisability_Å3_per_formula_unit": 14.1, "static_permittivity_tensor": null, "electronic_permittivity_tensor": [[2.13, 0, 0], [0, 2.13, 0], [0, 0, 2.14]], "born_charges_e": [{"site": "Na", "mean": 1.17, "tensor": [[1.19, 0, 0.03], [0, 1.23, 0], [0.06, 0, 1.08]]}, {"site": "Hf", "mean": 4.6, "tensor": [[4.56, 0, -0.2], [0, 4.38, 0], [-0.16, 0, 4.86]]}, {"site": "V", "mean": 2.21, "tensor": [[2.2, 0, 0.03], [0, 2.34, 0], [0.03, 0, 2.1]]}, {"site": "F1", "mean": -1.24, "tensor": [[-0.97, 0, 0.91], [0, -0.63, 0], [0.83, 0, -2.13]]}, {"site": "F2", "mean": -1.15, "tensor": [[-0.8, 0, 0.48], [0, -0.93, 0], [0.53, 0, -1.72]]}, {"site": "F3", "mean": -1.16, "tensor": [[-1.99, 0, -0.66], [0, -0.58, 0], [-0.66, 0, -0.92]]}, {"site": "F4", "mean": -1.09, "tensor": [[-1.67, 0, -0.47], [0, -0.66, 0], [-0.51, 0, -0.95]]}, {"site": "F5", "mean": -1.13, "tensor": [[-0.66, -0.26, 0.18], [-0.24, -1.84, 0.53], [0.16, 0.45, -0.9]]}], "infrared_active_frequencies_cm-1": [-42, 54, 102, 120, 128, 138, 156, 196, 216, 217, 235, 236, 248, 289, 290, 327, 353, 391, 413, 459, 489, 517, 551, 638], "permittivity_that_each_adds": null, "other_optical_frequencies_cm-1": [25, 81, 88, 118, 136, 155, 169, 200, 230, 235, 249, 294, 403, 475, 498, 524, 570, 617], "highest_polar_longitudinal_frequency_cm-1": 653}, "structure": {"cell": {"a": 9.158, "b": 6.755, "c": 7.754, "beta": 116.2}, "sites": [["Na", "2a", 0, 0, 0], ["Hf", "4i", 0.4967, 0, 0.7664], ["V", "2c", 0, 0, 0.5], ["F", "2d", 0, 0.5, 0.5], ["F", "4g", 0, 0.3303, 0], ["F", "4i", 0.2523, 0, 0.649], ["F", "4i", 0.2661, 0, 0.1072], ["F", "8j", 0.0127, 0.2078, 0.3072]], "relaxed_in": "r²SCAN+U (U = 1 eV on V)", "starting_structure": "a measured one from the Crystallography Open Database"}, "ground_state": {"method": "r²SCAN+U", "program": "dft", "energy_above_hull_meV_per_atom": 0, "magnetic_order": "antiferromagnetic"}, "notes_on_the_results": {"notes": ["The static permittivity is too unsure to count as a result. A vibration at Γ is imaginary, at 42i cm⁻¹, so in r²SCAN+U the crystal would distort, unless zero-point motion or heat holds it. The ions' response holds only at a minimum. Moving the atoms along the vibration at 42i cm⁻¹ would lower the space group to Cm. From the electrons and the real vibrations alone, the static permittivity would be 5.71 along b, and from 4.25 to 9.90 in the plane of a and c, with a mean of 6.62. That leaves out a polar vibration that came out imaginary or at zero, so a real crystal's value may be far higher for a field along that vibration's dipole.", "The lowest optical vibration's kinetic energy is 88% Na, and the highest one's 97% F.", "The structure's symmetry forbids piezoelectricity.", "For comparison, the crystal was relaxed again and calculated wholly in PBEsol, with a U of 2.4 eV on V. Its volume there is 0.2% larger. Its gap on the k-mesh is then 2.95 eV. That gives a mean electronic permittivity of 2.35 and no firm static one, with the lowest vibration at 33i cm⁻¹. That relaxation, and any run in PBEsol with phonons or Berry phases, count in this record's times, but not in its values."]}, "run_times": {"this_property": ["r²SCAN+U finite-difference Γ-point phonons with their ground state (30 atoms, 36 k-points, spin-polarised): 22 min on 16 vCPUs (Intel Xeon).", "r²SCAN+U single point with Berry-phase polarisation, 28 runs (30 atoms, 100 k-points, spin-polarised): 32 s to 4.8 min each on 16 vCPUs, summing to 47 min.", "HSE06 single point (30 atoms, 15 k-points, spin-polarised): 72 s on 16 vCPUs (AMD EPYC).", "HSE06 DFPT permittivity and Born charges with their ground state (30 atoms, 15 k-points, further k-points of its own for the field's response, spin-polarised): 6.4 min on 32 vCPUs (AMD EPYC).", "PBEsol+U single point (30 atoms, 30 k-points, spin-polarised): 35 s on 4 vCPUs (AMD EPYC).", "PBEsol+U single point (30 atoms, 96 k-points, spin-polarised): 23 s on 16 vCPUs (AMD EPYC).", "PBEsol+U relaxation (30 atoms, 30 k-points, spin-polarised, 5 steps): 21 s on 16 vCPUs (AMD EPYC).", "PBEsol+U single point with band energies, 2 runs (30 atoms, 96 k-points, spin-polarised): 37 s (bands at 43 k-points) and 47 s (bands at 64 k-points) on 16 vCPUs (AMD EPYC).", "PBEsol+U DFPT Γ-point phonons, permittivity and Born charges with their ground state (30 atoms, 36 k-points, further k-points of its own for the field's response, spin-polarised): 4.0 min on 16 vCPUs (AMD EPYC).", "Together these used 24 vCPU-hours."]}}